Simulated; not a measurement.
{"formula": "MgV2O5", "space_group": "Cmcm", "property": "dielectric response", "method": {"name": "PBEsol+U (U = 2.4 eV on V) perturbation theory, at 0 K, in its magnetic order and averaged over that order's domains", "program": "dft", "known_error": "In our tests of PBEsol on magnetic insulators, nearly all with a U, the electronic permittivity was typically 17% above the measured one (17 crystals, whose mean errors ran from 5 to 40%), and the static one typically 15% off, mostly too high, and at worst by about 43% (19, many measured at room temperature)."}, "notes": ["The indices and the reflectance, at normal incidence, hold well below the gap and above the vibrations, and the polarisability is by Clausius and Mossotti's relation. A single permittivity is a mean over directions, and the single index and the reflectance follow from the mean electronic permittivity. The principal indices are listed lowest first, and the birefringence is their spread.", "Tensors have x along a and y in the plane of a and b, and a Born tensor is that of the atom at its site's listed position, with a row for each direction of the field. An element's sites are numbered in the structure's order.", "The listed frequencies are harmonic, at Γ and transverse, with each degenerate set given once. Stability away from Γ wasn't calculated.", "The remaining notes are on the crystal's structure and ground state.", "r²SCAN+U can choose the wrong magnetic order, or give one to a crystal that really has none.", "A U can give moments to a compound with one d electron that really has none, as it does the metal SrVO₃, and VO₂, whose ions really pair."], "structure": {"cell": {"a": 3.672, "b": 9.989, "c": 11.024}, "sites": [["Mg", "4c", 0, 0.1111, 0.25], ["V", "8f", 0, 0.1999, 0.5972], ["O", "4c", 0, 0.6981, 0.25], ["O", "8f", 0, 0.041, 0.6274], ["O", "8f", 0, 0.2361, 0.0779]], "relaxed_in": "r²SCAN+U (U = 1 eV on V)", "starting_structure": "a calculated one from the Materials Project"}, "values": {"static_permittivity": 7.89, "electronic_permittivity": 3.86, "ionic_permittivity": 4.03, "refractive_index": 1.97, "principal_refractive_indices": [1.897, 1.993, 2.006], "birefringence": 0.109, "reflectance_below_the_gap": 0.106, "electronic_polarisability_Å3_per_formula_unit": 11.8, "static_permittivity_tensor": [[7.61, 0, 0], [0, 6.53, 0], [0, 0, 9.53]], "electronic_permittivity_tensor": [[3.97, 0, 0], [0, 3.6, 0], [0, 0, 4.02]], "born_charges_e": [{"site": "Mg", "mean": 2.37, "tensor": [[1.81, 0, 0], [0, 2.86, 0], [0, 0, 2.44]]}, {"site": "V", "mean": 3.3, "tensor": [[3.65, 0, 0], [0, 2.77, -0.01], [0, -0.26, 3.48]]}, {"site": "O1", "mean": -2.07, "tensor": [[-1.35, 0, 0], [0, -1.56, 0], [0, 0, -3.31]]}, {"site": "O2", "mean": -1.42, "tensor": [[-0.67, 0, 0], [0, -2.56, 0.4], [0, 0.73, -1.04]]}, {"site": "O3", "mean": -2.03, "tensor": [[-3.21, 0, 0], [0, -0.86, -0.11], [0, -0.2, -2.01]]}], "infrared_active_frequencies_cm-1": [112, 169, 195, 203, 262, 273, 299, 324, 401, 424, 499, 503, 519, 565, 608, 646, 951, 992], "permittivity_that_each_adds": [0.16, 0.11, 0.01, 0.1, 0.01, 0.37, 0.48, 0.07, 0.21, 0.02, 0.14, 1.04, 0.32, 0.79, 0.0, 0.0, 0.03, 0.18], "other_optical_frequencies_cm-1": [97, 104, 126, 134, 143, 207, 209, 219, 272, 293, 303, 311, 325, 332, 363, 379, 409, 471, 515, 516, 527, 561, 607, 612, 665, 982, 1009], "highest_polar_longitudinal_frequency_cm-1": 1070}, "measured": ["Measured: highest zone-centre phonon 1002 cm⁻¹ (Raman scattering)."], "ground_state": {"method": "r²SCAN+U", "program": "dft", "energy_above_hull_meV_per_atom": 20, "magnetic_order": "antiferromagnetic"}, "notes_on_the_results": {"notes": ["Perturbation theory here doesn't take r²SCAN+U with spin, so the crystal was relaxed again in PBEsol+U, with a U of 2.4 eV on V. These results are for that crystal, and the structure that is given is the one from which it began. The new cell is the same size, and its gap on the k-mesh is 2.19 eV.", "Of the 4.03 that the ions add to the mean permittivity, 1.04 comes from the vibration at 503 cm⁻¹ (kinetic energy 68% O and 32% V), 0.79 from that at 565 cm⁻¹ (78% O and 22% V) and 0.48 from that at 299 cm⁻¹ (67% Mg and 31% O). The lowest vibration that adds 0.1 or more is at 112 cm⁻¹ (51% V and 48% O), and adds 0.16. The polar vibrations' mean frequency, weighted by what each adds and taken over inverse squares, is 317 cm⁻¹.", "The lowest optical vibration's kinetic energy is 47% V, 37% O and 16% Mg, and the highest one's 76% O and 24% V.", "The structure's symmetry forbids piezoelectricity."]}, "run_times": {"this_property": ["PBEsol+U single point, 2 runs (32 atoms, 24 k-points, spin-polarised): 37 to 40 s each on 4 vCPUs (Intel Xeon).", "PBEsol+U single point (32 atoms, 96 k-points, spin-polarised): 23 s on 16 vCPUs (AMD EPYC).", "PBEsol+U search for the lowest filling of the orbitals (32 atoms, 8 k-points, spin-polarised, light settings): 16 s on 4 vCPUs (Intel Xeon).", "PBEsol+U relaxation (32 atoms, 24 k-points, spin-polarised, 4 steps): 97 s on 16 vCPUs (AMD EPYC).", "PBEsol+U single point with band energies, 3 runs (32 atoms, 96 k-points, spin-polarised): from 20 s (bands at 25 k-points) to 27 s (bands at 40 k-points) on 16 vCPUs (AMD EPYC), summing to 73 s.", "PBEsol+U DFPT Γ-point phonons, permittivity and Born charges with their ground state (32 atoms, 40 k-points, 48-point k-mesh for the field's response in a reduced basis, spin-polarised): 42 min on 16 vCPUs (AMD EPYC).", "Together these used 12 vCPU-hours."]}}